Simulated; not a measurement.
{"formula": "LiNi4Al3", "space_group": "P4/mmm", "property": "orbital make-up of the electronic states", "method": {"name": "r²SCAN, with Löwdin's projections of the states", "program": "our DFT code", "known_error": "In our tests on 61 crystals, our DFT code and VASP agreed within 0.05 eV on a centre and 1 point on a share nine times in ten, but another choice of orbitals often changes a share by 10 to 60% of itself, and typically moves a centre by 0.1 eV, or by 0.3 for an early metal's d and 0.7 for a metal's p."}, "notes": ["Our DFT code projects the states on free atoms' orbitals, made orthogonal by Löwdin's method, and our own script averages over energy, so counts and shares are approximate.", "A shell's centre is the mean energy of the middle 80% of its filled states, over all its element's atoms, and its marks are the means around their 10% and 90% points. Its count includes its share of the bonds, so a formally empty shell has one too.", "Energies are from the Fermi level, and states are counted down to −12 eV, or −17 for Al 3p. A shell may have gaps between its marks, so its centre is a mean and needn't be a level. Weight in a distant band can pull a mark far out, and the centre too.", "Densities of states are of both spins, and are converged to about 5%, except beside narrow peaks and in dips. Those at the Fermi level are averaged over about 0.1 eV, so beside a steep edge they take in its tail.", "The rest of the states lies in shells that aren't named, such as most elements' outer s, or in no orbital, as between the atoms. Most metals' empty p shells aren't projected on, so their neighbours' counts and shares take in part of that weight."], "structure": {"cell": {"a": 2.842, "c": 11.395}, "sites": [["Li", "1a", 0, 0, 0], ["Ni", "2h", 0.5, 0.5, 0.1244], ["Ni", "2h", 0.5, 0.5, 0.3738], ["Al", "1b", 0, 0, 0.5], ["Al", "2g", 0, 0, 0.2446]], "relaxed_in": "r²SCAN", "starting_structure": "a calculated one from the Alexandria database"}, "values": {"filled_shells": {"Ni 3d": {"electrons_per_atom": 9.0, "centre_eV": -2.17, "lower_mark_eV": -3.7, "upper_mark_eV": -1.1}, "Al 3p": {"electrons_per_atom": 2.4, "centre_eV": -4.4, "lower_mark_eV": -8.2, "upper_mark_eV": -1.2}}, "states_at_the_fermi_level_per_eV_per_atom": 0.4, "mean_states_per_eV_per_atom_in_ranges_from_the_fermi_level": {"−1.5 to 0 eV": 0.73, "−0.3 to 0 eV": 0.51, "0 to 0.3 eV": 0.37, "0 to 1.5 eV": 0.31}, "shares_at_the_fermi_level_percent": {"Ni 3d": 61, "Al 3p": 24, "the rest": 15}, "states_at_the_fermi_level_per_eV_per_atom_of_its_element": {"Ni 3d": 0.5, "Al 3p": 0.26}}, "ground_state": {"method": "r²SCAN", "program": "our DFT code", "energy_above_hull_meV_per_atom": 39, "magnetic_order": "none"}, "notes_on_the_results": {"notes": ["Within 1.5 eV of the Fermi level the density of states, per eV and atom and averaged over about 0.1 eV, is highest (2.18) at the lower end of that range. Within 1.5 eV of the Fermi level it is lowest (0.23) at the upper end of that range."]}, "run_times": {"this_property": ["Our DFT code, r²SCAN single point with density of states (8 atoms, 432 k-points, 3,174-point k-mesh for the density of states): 43 s on 4 vCPUs (Intel Xeon)."]}}